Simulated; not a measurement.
{"formula": "Rb4CePu3S8", "space_group": "R-3m", "property": "band gap", "method": {"name": "HSE06, without phonons or spin–orbit coupling", "program": "dft", "known_error": "We have no test on such magnets, and in our tests on four magnetic dioxides of actinides HSE06 missed the measured gap by 0.3 eV on average."}, "notes": ["Whether the gap is direct is left open, since the calculated cell is nearly 4 copies of a smaller one, whose bands it folds together.", "HSE06 with spin–orbit coupling isn't set up here for magnets.", "Spin–orbit coupling, which is left out, splits a partly filled f shell, and may change this gap markedly.", "The remaining notes are on the crystal's structure and ground state.", "r²SCAN leaves the 4f electron of trivalent Ce at the Fermi level, which can make an insulator a metal. A partly filled 4f shell has several states in r²SCAN, and a calculation can end in one that is up to 0.1 eV per atom above the lowest.", "A partly filled 5f shell has several states in r²SCAN, and a calculation can end in one that is up to 0.1 eV per atom above the lowest, with another gap and another ranking of the magnetic orders.", "r²SCAN puts the filled 5f levels of plutonium too high and the empty ones too low, so the real gap may be much wider than r²SCAN's.", "r²SCAN+rVV10 can choose the wrong magnetic order, or give one to a crystal that really has none."], "caution": "The crystal's structure or ground state is in some doubt; see the notes after the results.", "values": {"band_gap_eV": 2.39, "gap_type": null, "least_direct_gap_eV": null, "band_gap_with_spin_orbit_eV": null}, "structure": {"cell": {"a": 8.364, "c": 22.714}, "sites": [["Rb", "3a", 0, 0, 0], ["Rb", "9e", 0.5, 0, 0], ["Ce", "3b", 0, 0, 0.5], ["Pu", "9d", 0.5, 0, 0.5], ["S", "6c", 0, 0, 0.2311], ["S", "18h", 0.1652, 0.8348, 0.1011]], "relaxed_in": "r²SCAN+rVV10", "starting_structure": "a calculated one from the Alexandria database"}, "ground_state": {"method": "r²SCAN+rVV10", "program": "dft", "energy_above_hull_meV_per_atom": 0, "band_gap_eV": 0.36, "magnetic_order": "ferromagnetic", "kind_of_order_is_decided_in_this_method": false}, "notes_on_the_results": {"notes": ["The remaining notes are on the crystal's structure and ground state.", "The ground state's moments on plutonium are the spins alone, without the orbital moments that spin–orbit coupling brings. The real moments on plutonium, and their order, may be quite different, or they may vanish.", "The magnetic order is undecided, since the lowest states are too close to rank with confidence.", "The magnetic order is in doubt, since the runs that ranked the orders may have filled the orbitals differently.", "An earlier run with moments ended about 19 meV per atom below the ground state that is given, in a state of the electrons that the final runs didn't find again. So the crystal's energy is probably too high by about that, and the differences between its magnetic orders are in doubt."]}, "run_times": {"this_property": ["HSE06 single point with band energies, with its SCF unconverged (16 atoms, 16 k-points, bands at 2 k-points, spin-polarised): 43 s on 16 vCPUs (Intel Xeon).", "HSE06 single point with band energies, 2 runs (16 atoms, 16 k-points, bands at 2 k-points, spin-polarised): 2.6 to 5.4 min each on 16 vCPUs.", "PBEsol+U single point, 6 runs (16 atoms, 9 k-points, spin-polarised): 31 s to 4.2 min each on 4 vCPUs (Intel Xeon), summing to 17 min.", "PBEsol+U search for the lowest filling of the orbitals (16 atoms, 9 k-points, spin-polarised, light settings): 2.7 min on 4 vCPUs (Intel Xeon).", "Together these used 3.6 vCPU-hours."]}}